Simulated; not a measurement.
{"formula": "Ni5Ir4", "space_group": "I4/mmm", "property": "relaxed structure and formation energy", "method": {"name": "r²SCAN", "program": "our DFT code", "known_error": "On magnetic metals in our tests, it missed measured formation enthalpies by 0.08 eV per atom and volumes by 2% on average. Its competing phases and elements may have used one too. Put on one zero, their energies agreed within 0.13 meV per atom in nine of ten, but about one magnetic run in fifty ended in another state."}, "notes": ["A learned potential took the relaxation's first steps, and DFT finished it. No distortion of lower symmetry was looked for, except any that an order of spins or orbitals brings, so the crystal may be unstable against one.", "The values with spin–orbit coupling rest on a further run, with no atom moved and the spins started along c. All the others leave it out. In our tests on six compounds, our DFT code and VASP differed by 0.01 eV per atom on average in the coupling's effect on the formation energy.", "The hull is built from a list of measured and predicted phases of these elements, in the same method. Most of those were relaxed by a learned potential and then loosely by DFT, which in a few left the potential's cell as it was.", "In our tests the cohesive energies of 22 transition metals missed by 0.4 eV per atom on average, and a compound carries its elements' errors in proportion.", "The states at the Fermi level are averaged over about 0.1 eV.", "A label such as Ni1 counts that element's sites, in the structure's order.", "The formation energy is relative to ferromagnetic fcc Ni and fcc Ir.", "Our list of phases has no other structure of this formula, so none was compared.", "r²SCAN can give a metal moments that are too large, or that the real one lacks, and can choose the wrong order."], "structure": {"cell": {"a": 7.806, "c": 3.644}, "sites": [["Ni", "2a", 0, 0, 0], ["Ni", "8i", 0.3358, 0, 0], ["Ir", "8h", 0.334, 0.334, 0]], "relaxed_in": "r²SCAN", "before_relaxation": {"source": "a calculated one from the Alexandria database", "space_group": "I4/mmm", "cell": {"a": 7.872, "c": 3.673}, "sites": [["Ni", "2a", 0, 0, 0], ["Ni", "8i", 0.3331, 0, 0], ["Ir", "8h", 0.3341, 0.3341, 0]]}}, "values": {"formation_energy_eV_per_atom": 0.016, "energy_above_hull_meV_per_atom": 34, "cohesive_energy_eV_per_atom": 5.74, "band_gap_eV": 0.0, "states_at_fermi_level_per_eV_per_atom": 1.08, "unenhanced_sommerfeld_coefficient_mJ_per_K2_per_mol_of_atoms": 2.54, "density_g_per_cm3": 15.89, "volume_Å3_per_atom": 12.33, "magnetic_order": "ferromagnetic", "kind_of_order_is_decided_in_this_method": true, "net_moment_μB_per_formula_unit": 4.09, "formation_energy_with_spin_orbit_eV_per_atom": 0.004, "band_gap_with_spin_orbit_eV": 0.0, "states_at_fermi_level_with_spin_orbit_per_eV_per_atom": 1.13, "dimensions_of_bonding": 3, "is_polar": false, "nearest_neighbours_Å": {"Ni–Ni": 2.56, "Ni–Ir": 2.58}, "neighbours": {"Ni1": "8 Ir at 2.58 Å and 4 Ni at 2.62 Å [cuboctahedron]", "Ni2": "6 Ni (1 at 2.56, 4 at 2.57 and 1 at 2.62 Å) and 6 Ir (4 at 2.60 and 2 at 2.61 Å) [cuboctahedron]", "Ir": "8 Ni (2 at 2.58, 4 at 2.60 and 2 at 2.61 Å) and 4 Ir (2 at 2.59 and 2 at 2.60 Å) [cuboctahedron]"}, "lowest_mixture_of_other_formulas": [{"formula": "NiIr", "space_group": "I4_1/amd", "share_of_atoms": 0.889, "formation_energy_eV_per_atom": -0.021, "structure_is_from": "Alexandria"}, {"formula": "Ni", "share_of_atoms": 0.111}], "energy_above_that_mixture_meV_per_atom": 34}, "notes_on_the_results": {"notes": ["The relaxed crystal is itself among the listed phases, one from Alexandria."]}, "run_times": {"relaxation_and_ground_state": ["The learned potential PET-OMat, first guess at the structure, which DFT may not use (9 atoms): 10 s on 4 vCPUs (AMD EPYC).", "Our DFT code, r²SCAN single point, 9 runs: from 10 s (9 atoms, 320 k-points, light settings) to 38 s (18 atoms, 160 k-points, spin-polarised, light settings) on 4 vCPUs (AMD EPYC), summing to 3.7 min.", "Our DFT code, r²SCAN single point, 5 runs (spin-polarised): from 15 s (18 atoms, 160 k-points, light settings) to 38 s (18 atoms, 648 k-points) on 16 vCPUs (AMD EPYC), summing to 1.9 min.", "Our DFT code, r²SCAN relaxation, 5 runs (spin-polarised): from 13 s (9 atoms, 320 k-points, 5 steps) to 81 s (36 atoms, 5×5×5 k-mesh, 6 steps) on 16 vCPUs (AMD EPYC), summing to 3.7 min.", "Our DFT code, r²SCAN relaxation (9 atoms, 320 k-points, 7 steps): 22 s on 4 vCPUs (AMD EPYC).", "Our DFT code, r²SCAN single point, 3 runs (9 atoms, 320 k-points, spin-polarised, light settings): 46 to 56 s each on 4 vCPUs (AMD EPYC), summing to 2.5 min.", "Our DFT code, r²SCAN single point (9 atoms, 320 k-points, spin-polarised, light settings): 53 s on 16 vCPUs (AMD EPYC).", "Our DFT code, r²SCAN single point with band energies (9 atoms, 1,296 k-points, bands at 229 k-points, spin-polarised): 29 s on 16 vCPUs (AMD EPYC).", "Our DFT code, r²SCAN single point with density of states (9 atoms, 192 k-points, 1,536-point k-mesh for the density of states, spin-polarised): 10 s on 16 vCPUs (Intel Xeon).", "Our DFT code, r²SCAN+SOC single point with density of states (9 atoms, 192 k-points, 1,536-point k-mesh for the density of states): 2.2 min on 16 vCPUs (AMD EPYC).", "Together these used 2.9 vCPU-hours."]}}